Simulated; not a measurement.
{"formula": "Na4Al3Cr(P2O7)4", "space_group": "P1", "property": "Bader charges", "method": {"name": "r²SCAN+U (U = 1 eV on Cr), with Bader's analysis of the density", "program": "our DFT code", "known_error": "In our tests on over 100 crystals, our DFT code's and VASP's mean charges of an element differed by 0.01 e in the median, and by about 0.3 e at most, in perchlorates, where our DFT code's match a calculation with all the electrons."}, "notes": ["Sites are numbered by element in the order of the structure's list, and are given only where an element's atoms differ by 0.05 e or more.", "A Bader charge is not an oxidation state: in a salt it's usually smaller, and in an alloy it also counts how the atoms share the space.", "Our own script averages the atoms' charges, and gives any maximum of the density on a bond between two like atoms of a non-metal or metalloid to those atoms.", "The remaining notes are on the crystal's structure and ground state.", "In our tests on oxides, the gap in r²SCAN with a U missed measured ones by 0.5 eV on average, and was about as often too wide as too narrow.", "r²SCAN+U can choose the wrong magnetic order, or give one to a crystal that really has none."], "caution": "The crystal's structure or ground state is in some doubt; see the notes after the results.", "values": {"mean_charges_e": {"Na": 0.91, "Al": 2.63, "Cr": 2.01, "P": 3.9, "O": -1.6}, "charges_of_unlike_sites_e": {"O1": -1.51, "O2": -1.52, "O3": -1.61, "O4": -1.62, "O5": -1.62, "O6": -1.62, "O7": -1.62, "O8": -1.62, "O9": -1.62, "O10": -1.52, "O11": -1.62, "O12": -1.62, "O13": -1.62, "O14": -1.62, "O15": -1.61, "O16": -1.61, "O17": -1.61, "O18": -1.61, "O19": -1.62, "O20": -1.62, "O21": -1.52, "O22": -1.62, "O23": -1.62, "O24": -1.62, "O25": -1.53, "O26": -1.62, "O27": -1.51, "O28": -1.61}, "mean_basin_volumes_Å3": {"Na": 8.6, "Al": 3.2, "Cr": 7.6, "P": 2.8, "O": 14.7}}, "structure": {"cell": {"a": 7.234, "b": 7.714, "c": 9.366, "alpha": 90.1, "beta": 111.73, "gamma": 90.13}, "sites": [["Na", "1a", 0, 0, 0], ["Na", "1a", -0.0009, 0.4487, 0.5014], ["Na", "1a", 0.5816, 0.4989, 0.0923], ["Na", "1a", 0.5809, 0.9523, 0.5935], ["Al", "1a", 0.0311, 0.4658, 0.0487], ["Al", "1a", 0.5498, 0.4849, 0.5436], ["Al", "1a", 0.5507, 0.9652, 0.0441], ["Cr", "1a", 0.0289, 0.9823, 0.5501], ["P", "1a", 0.2142, 0.2335, 0.3412], ["P", "1a", 0.2209, 0.2226, 0.8464], ["P", "1a", 0.3637, 0.721, 0.2494], ["P", "1a", 0.3659, 0.7283, 0.75], ["P", "1a", 0.6143, 0.1839, 0.3402], ["P", "1a", 0.6209, 0.2665, 0.8419], ["P", "1a", 0.9608, 0.6811, 0.753], ["P", "1a", 0.9597, 0.7649, 0.2484], ["O", "1a", 0.0997, 0.1926, 0.6774], ["O", "1a", 0.0949, 0.1161, 0.4017], ["O", "1a", 0.0969, 0.2693, 0.1735], ["O", "1a", 0.11, 0.341, 0.9128], ["O", "1a", 0.1668, 0.6236, 0.7363], ["O", "1a", 0.1675, 0.8283, 0.2382], ["O", "1a", 0.2908, 0.057, 0.9389], ["O", "1a", 0.289, 0.3951, 0.4396], ["O", "1a", 0.2918, 0.5575, 0.1534], ["O", "1a", 0.3012, 0.8928, 0.6547], ["O", "1a", 0.4064, 0.1231, 0.3515], ["O", "1a", 0.4167, 0.3301, 0.8584], ["O", "1a", 0.4747, 0.8407, 0.1832], ["O", "1a", 0.4767, 0.6078, 0.6846], ["O", "1a", 0.4832, 0.685, 0.4173], ["O", "1a", 0.4836, 0.7644, 0.9183], ["O", "1a", 0.601, 0.1701, 0.1753], ["O", "1a", 0.6002, 0.2794, 0.6752], ["O", "1a", 0.6453, 0.3716, 0.3969], ["O", "1a", 0.6482, 0.0789, 0.8979], ["O", "1a", 0.7545, 0.0582, 0.4506], ["O", "1a", 0.769, 0.3897, 0.95], ["O", "1a", 0.814, 0.8902, 0.1413], ["O", "1a", 0.8143, 0.5585, 0.6421], ["O", "1a", 0.9293, 0.8708, 0.7034], ["O", "1a", 0.9308, 0.5781, 0.1905], ["O", "1a", 0.9748, 0.7706, 0.4142], ["O", "1a", 0.9803, 0.6663, 0.9189]], "relaxed_in": "r²SCAN+U (U = 1 eV on Cr)", "starting_structure": "a calculated one from the Materials Project"}, "ground_state": {"method": "r²SCAN+U", "program": "our DFT code", "energy_above_hull_meV_per_atom": 1, "magnetic_order": "ferromagnetic", "kind_of_order_is_decided_in_this_method": false}, "notes_on_the_results": {"notes": ["The remaining notes are on the crystal's structure and ground state.", "The magnetic order is undecided, since the lowest states are too close to rank with confidence. The spins lie 7.2 Å or more apart and hardly couple, so they would be paramagnetic at all but the lowest temperatures."]}, "run_times": {"this_property": ["Our DFT code, r²SCAN+U single point with Bader charges (44 atoms, 80 k-points, spin-polarised): 3.9 min on 16 vCPUs (Intel Xeon)."]}}